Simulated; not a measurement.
{"formula": "Mn2TaO5", "space_group": "Cmcm", "property": "phonon spectrum", "method": {"name": "harmonic phonons by finite displacements in r²SCAN+U", "program": "Our DFT code for the forces and phonopy 4.13 for the interpolation, with our own scripts for the force constants and sums", "known_error": "In our tests of r²SCAN, 11 of 136 crystals with a measured structure had an imaginary mode, and in 7 crystals whose lowest mode was at 20i to 73i cm⁻¹, VASP's lay within 9 cm⁻¹ of it."}, "notes": ["The force constants are from frozen waves at 6 distinct wavevectors, on a superlattice that is at least 7 Å across.", "The electrons are smeared by 0.15 eV, which weakens any anomaly that comes from the Fermi surface.", "The zone's boundary is listed only where a wave doubles the cell.", "r²SCAN can invent an imaginary mode in a magnetic metal: in our test it gave a stable ferromagnet (hcp Co) a large one, in two programs.", "The k-points can move a metal's low modes far: in our tests a denser mesh raised one by half in one metal, and made a large imaginary one real in another.", "The dispersion's lines are in the reciprocal axes of the conventional cell, and run from Γ up to the wave that doubles the primitive cell. A point with * is interpolated, which is least sure for the lowest branches, and can make a real mode imaginary. On a superlattice under 10 Å across, a low mode with * can be off by half or more, as one was in our test of HfVGe.", "A negative frequency is an imaginary one.", "Wavevectors q are in the reciprocal axes of the conventional cell. After ≡ comes the shortest equivalent one.", "The values leave out spin–orbit coupling.", "The remaining notes are on the crystal's structure and ground state.", "r²SCAN+U can choose the wrong magnetic order, or give one to a crystal that really has none."], "caution": "Some of these results are doubtful; see the notes after them.", "values": {"has_imaginary_modes": true, "most_imaginary_frequency_cm-1": -289, "most_imaginary_at": "q = (1, 0, 1/2) ≡ (0, 1, 1/2)", "highest_frequency_cm-1": 868, "optical_frequencies_at_gamma_cm-1": [-266, -222, -139, 70, 95, 100, 121, 122, 124, 129, 138, 160, 168, 184, 189, 192, 206, 219, 228, 247, 248, 280, 283, 291, 310, 322, 341, 342, 361, 367, 391, 406, 435, 436, 439, 464, 478, 482, 528, 611, 616, 624, 683, 795, 821], "frequencies_at_zone_boundary_cm-1": {"q = (1, 0, 1/2) ≡ (0, 1, 1/2)": [-289, -289, -41, -41, 52, 52, 68, 68, 108, 108, 114, 114, 124, 124, 159, 159, 189, 189, 201, 201, 244, 244, 250, 250, 256, 256, 278, 278, 312, 312, 351, 351, 393, 393, 420, 420, 452, 452, 461, 461, 513, 513, 614, 614, 653, 653, 793, 793], "q = (1, 0, 0) ≡ (0, 1, 0)": [-281, -270, -95, 52, 53, 67, 82, 93, 94, 99, 104, 118, 123, 135, 147, 150, 175, 181, 181, 194, 219, 219, 229, 252, 258, 276, 281, 307, 308, 342, 342, 369, 386, 390, 403, 435, 441, 449, 473, 478, 483, 529, 611, 616, 633, 672, 779, 805], "q = (0, 0, 1/2)": [-245, -245, -44, -44, 48, 48, 50, 50, 95, 95, 127, 127, 141, 141, 173, 173, 177, 177, 192, 192, 229, 229, 239, 239, 280, 280, 312, 312, 318, 318, 337, 337, 391, 391, 432, 432, 444, 444, 450, 450, 513, 513, 614, 614, 652, 652, 810, 810], "q = (1/2, 1/2, 0)": [-170, -164, -105, -23, 78, 86, 106, 117, 120, 125, 131, 142, 145, 168, 194, 224, 237, 239, 244, 252, 264, 266, 274, 277, 289, 295, 299, 306, 319, 330, 337, 346, 350, 379, 407, 408, 421, 426, 442, 444, 456, 468, 633, 655, 675, 678, 856, 867], "q = (1/2, 1/2, 1/2)": [-166, -166, -63, -63, 83, 83, 118, 118, 125, 125, 138, 138, 159, 159, 199, 199, 230, 230, 254, 254, 267, 267, 276, 276, 286, 286, 303, 303, 325, 325, 339, 339, 364, 364, 407, 407, 427, 427, 451, 451, 456, 456, 643, 643, 677, 677, 862, 862]}, "dispersion_cm-1": {"(ζ, 0, 0)": {"ζ = 0": [-266, -222, -139, 0, 0, 0, 70, 95, 100, 121, 122, 124, 129, 138, 160, 168, 184, 189, 192, 206, 219, 228, 247, 248, 280, 283, 291, 310, 322, 341, 342, 361, 367, 391, 406, 435, 436, 439, 464, 478, 482, 528, 611, 616, 624, 683, 795, 821], "ζ = 1/2*": [-162, -126, -108, -33, 66, 77, 102, 116, 131, 131, 138, 140, 146, 162, 191, 206, 233, 243, 249, 258, 262, 269, 276, 281, 282, 306, 307, 308, 320, 323, 324, 336, 355, 364, 402, 416, 421, 429, 440, 441, 457, 471, 633, 654, 675, 677, 858, 868], "ζ = 1": [-281, -270, -95, 52, 53, 67, 82, 93, 94, 99, 104, 118, 123, 135, 147, 150, 175, 181, 181, 194, 219, 219, 229, 252, 258, 276, 281, 307, 308, 342, 342, 369, 386, 390, 403, 435, 441, 449, 473, 478, 483, 529, 611, 616, 633, 672, 779, 805]}, "(0, ζ, 0)": {"ζ = 0": [-266, -222, -139, 0, 0, 0, 70, 95, 100, 121, 122, 124, 129, 138, 160, 168, 184, 189, 192, 206, 219, 228, 247, 248, 280, 283, 291, 310, 322, 341, 342, 361, 367, 391, 406, 435, 436, 439, 464, 478, 482, 528, 611, 616, 624, 683, 795, 821], "ζ = 1/2*": [-266, -220, -105, -12, 35, 45, 75, 79, 87, 100, 109, 110, 124, 149, 167, 173, 179, 183, 203, 217, 219, 219, 222, 250, 252, 266, 302, 304, 324, 328, 336, 360, 361, 396, 407, 428, 440, 443, 475, 478, 483, 528, 610, 617, 624, 681, 787, 814], "ζ = 1": [-281, -270, -95, 52, 53, 67, 82, 93, 94, 99, 104, 118, 123, 135, 147, 150, 175, 181, 181, 194, 219, 219, 229, 252, 258, 276, 281, 307, 308, 342, 342, 369, 386, 390, 403, 435, 441, 449, 473, 478, 483, 529, 611, 616, 633, 672, 779, 805]}, "(0, 0, ζ)": {"ζ = 0": [-266, -222, -139, 0, 0, 0, 70, 95, 100, 121, 122, 124, 129, 138, 160, 168, 184, 189, 192, 206, 219, 228, 247, 248, 280, 283, 291, 310, 322, 341, 342, 361, 367, 391, 406, 435, 436, 439, 464, 478, 482, 528, 611, 616, 624, 683, 795, 821], "ζ = 1/4*": [-260, -229, -116, 26, 26, 46, 64, 81, 82, 118, 125, 128, 134, 149, 152, 165, 188, 188, 192, 196, 226, 228, 240, 246, 280, 280, 299, 311, 321, 333, 339, 340, 384, 400, 405, 438, 438, 442, 457, 463, 497, 524, 612, 615, 632, 673, 800, 818], "ζ = 1/2": [-245, -245, -44, -44, 48, 48, 50, 50, 95, 95, 127, 127, 141, 141, 173, 173, 177, 177, 192, 192, 229, 229, 239, 239, 280, 280, 312, 312, 318, 318, 337, 337, 391, 391, 432, 432, 444, 444, 450, 450, 513, 513, 614, 614, 652, 652, 810, 810]}}, "density_of_states": {"bin_width_cm-1": 50, "percent_of_modes": [1, 6, 11, 9, 9, 11, 11, 5, 7, 8, 1, 0, 5, 4, 0, 1, 3, 1], "percent_imaginary": 7.7}, "mean_frequency_cm-1": null, "zero_point_energy_meV_per_atom": null, "vibrational_entropy_J_per_K_mol_atoms": null, "isochoric_heat_capacity_J_per_K_mol_atoms": null}, "structure": {"cell": {"a": 3.813, "b": 10.196, "c": 10.484}, "sites": [["Mn", "8f", 0, 0.1443, 0.0547], ["Ta", "4c", 0, 0.8346, 0.25], ["O", "4c", 0, 0.2838, 0.25], ["O", "8f", 0, 0.0349, 0.623], ["O", "8f", 0, 0.292, 0.5842]], "relaxed_in": "r²SCAN+U (U = 1.7 eV on Mn)", "starting_structure": "a calculated one from the Alexandria database"}, "ground_state": {"method": "r²SCAN+U", "program": "our DFT code", "energy_above_hull_meV_per_atom": 88, "magnetic_order": "ferromagnetic", "kind_of_order_is_decided_in_this_method": false}, "notes_on_the_results": {"notes": ["The imaginary modes weren't calculated again with more k-points, although too few can make one where the bands are steep.", "There are imaginary modes at 6 of the 6 wavevectors that were calculated. The lowest calculated mode is 289i cm⁻¹ at q = (1, 0, 1/2) ≡ (0, 1, 1/2). It has 96% of its kinetic energy on O. O moves furthest. So the crystal, as calculated, would distort at 0 K.", "The sums over the modes don't count as values, since they need every mode to be real. With every imaginary mode, which is 7.7% of all, taken as a real one of the same size, the sums over the zone give a mean frequency of 311 cm⁻¹, a zero-point energy of 57.9 meV per atom, and at 298 K an entropy of 23.1 and a heat capacity of 20.2 J/(K·mol of atoms). The lowest gap in the spectrum runs from 529 to 610 cm⁻¹.", "It's calculated as a metal, without LO–TO splitting, so if the real crystal has a gap, the top of each band of modes may be too low.", "The forces are those of its calculated ferromagnetic order at 0 K.", "The remaining notes are on the crystal's structure and ground state.", "The crystal comes out as a metal with its U, which suits insulators: a U favours moments, and an order of charges or orbitals that would open a gap can be missed."]}, "run_times": {"this_property": ["Our DFT code, r²SCAN+U single point, 66 runs (spin-polarised): from 19 s (16 atoms, 192 k-points) to 1.9 min (32 atoms, 96 k-points) on 16 vCPUs, summing to 69 min.", "phonopy, phonon spectrum and thermal properties from given force constants (16 atoms): 2 s on 4 vCPUs (AMD EPYC).", "phonopy, phonon density of states from given force constants (16 atoms): 1 s on 4 vCPUs (AMD EPYC).", "phonopy, phonon dispersion from given force constants (16 atoms): 1 s on 4 vCPUs (AMD EPYC).", "Together these used 18 vCPU-hours."]}}